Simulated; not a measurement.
{"formula": "GaPO4", "space_group": "C222_1", "property": "lattice thermal conductivity", "of": {"temperature_K": 300}, "method": {"name": "the phonons' Boltzmann equation with three-phonon, four-phonon and isotope scattering, and wave-like tunnelling between branches, on forces from r²SCAN", "program": "The DFT code, and phono3py 4.13, with our own scripts for the force constants, the four-phonon rates and the isotopes' scattering", "known_error": "In our test of r²SCAN near 300 K on 44 crystals that are bonded in three dimensions, it lay typically 13% above single crystals' measured values and 50% above polycrystals', and one in ten was off by a factor of 2. Our first tests had four-phonon rates from the quartic constants alone. With this record's method, on r²SCAN's or r²SCAN+rVV10's forces from the DFT code, 68 crystals' conductivities near 300 K lay a median of 12% above their measured values, and missed them by a factor of 1.3 on average. Most of those have no molecular ion."}, "notes": ["The conductivity is a mean over directions, for the perfect lattice as it is at 0 K, whether or not that survives to this temperature.", "The force constants were fitted to the forces in 118 randomly displaced supercells, with Born charges found by perturbation theory with r²SCAN.", "The strongest bonds set the cubic forces' share, which says little of a loosely held atom.", "The carriers' medians are weighted by the heat that each mode carries, and that of the free path needn't be the product of the other two. These medians follow whichever modes still carry the heat, so more scattering can raise them.", "Branches are counted from the lowest at each wavevector.", "The phonons' mesh has 686 wavevectors, and a listed mode's share of the heat is that of all its equivalent wavevectors together. The modes nearest Γ also stand for the longer waves that the mesh misses, so their shares, and those of the lowest frequencies, depend on the mesh.", "Tunnelling between branches is in the conductivity, and is left out of the shares of the heat and of the medians.", "The grains' walls are taken to scatter every phonon. The values by axis within one grain have the bulk crystal's tunnelling.", "An element's sites are numbered in the order in which the structure lists them.", "Wavevectors q are in the reciprocal axes of the conventional cell.", "The remaining notes are on the crystal's structure and ground state.", "A real form can lie above another if it is made at high pressure or temperature. DFT can also misrank two forms, as r²SCAN puts rutile above anatase, and hcp Co above bcc.", "The gap in r²SCAN is typically 20 to 30% too narrow, by our tests."], "caution": "The crystal's structure or ground state is in some doubt; see the notes after the results.", "values": {"conductivity_W_per_m_K": 6.0, "conductivity_by_axis_W_per_m_K": {"a": 5.2, "b": 4.9, "c": 7.9}, "isotopically_pure_conductivity_W_per_m_K": 6.0, "conductivity_in_100_nm_grains_W_per_m_K": 4.2, "conductivity_by_axis_within_one_100_nm_grain_W_per_m_K": {"a": 3.7, "b": 3.3, "c": 5.7}, "frequency_below_which_heat_is_carried_in_100_nm_grains_cm-1": {"50%": 69, "90%": 141}, "percent_of_heat_by_the_lowest_three_branches_in_100_nm_grains": 64, "lattice_thermal_diffusivity_mm2_per_s": 3.2, "isochoric_heat_capacity_MJ_per_m3_K": 1.9, "heat_carriers": {"median_free_path_nm": null, "median_speed_km_per_s": 2.7, "median_lifetime_ps": null, "percent_of_heat_capacity_that_carries_half_the_heat": null}, "frequency_below_which_heat_is_carried_cm-1": {"50%": 56, "90%": 127}, "percent_of_heat_by_frequency_cm-1": {"0 to 40": 32, "40 to 60": 24, "60 to 80": 17, "80 to 100": 10, "100 to 120": 4, "120 to 140": 5, "140 to 160": 3, "over 160": 4}, "percent_of_heat_by_branch": {"1": 22, "2": 25, "3": 26, "4": 10, "5": 5, "6": 4, "7 to 36": 8}, "modes_that_carry_the_most_heat": [{"branch": 3, "at": "q = (1/7, 1/7, 1/7)", "equivalent_wavevectors": 8, "frequency_cm-1": 56, "speed_km_per_s": 4.5, "lifetime_ps": null, "percent_of_heat": null}, {"branch": 1, "at": "q = (0, 0, 1/7)", "equivalent_wavevectors": 2, "frequency_cm-1": 24, "speed_km_per_s": 3.3, "lifetime_ps": null, "percent_of_heat": null}, {"branch": 3, "at": "q = (0, 1/7, 0)", "equivalent_wavevectors": 2, "frequency_cm-1": 24, "speed_km_per_s": 3.6, "lifetime_ps": null, "percent_of_heat": null}, {"branch": 3, "at": "q = (0, 0, 1/7)", "equivalent_wavevectors": 2, "frequency_cm-1": 26, "speed_km_per_s": 3.7, "lifetime_ps": null, "percent_of_heat": null}, {"branch": 2, "at": "q = (1/7, 1/7, 0)", "equivalent_wavevectors": 4, "frequency_cm-1": 35, "speed_km_per_s": 3.5, "lifetime_ps": null, "percent_of_heat": null}, {"branch": 2, "at": "q = (1/7, 0, 1/7)", "equivalent_wavevectors": 4, "frequency_cm-1": 31, "speed_km_per_s": 3.3, "lifetime_ps": null, "percent_of_heat": null}, {"branch": 2, "at": "q = (0, 0, 1/7)", "equivalent_wavevectors": 2, "frequency_cm-1": 24, "speed_km_per_s": 3.4, "lifetime_ps": null, "percent_of_heat": null}, {"branch": 2, "at": "q = (0, 1/7, 1/7)", "equivalent_wavevectors": 4, "frequency_cm-1": 32, "speed_km_per_s": 3.5, "lifetime_ps": null, "percent_of_heat": null}], "heat_capacity_weighted_anharmonic_linewidth_percent_of_frequency": 2.1, "cubic_forces_at_classical_thermal_displacements_percent_of_harmonic": 13, "four_phonon_percent_of_heat_carrying_phonons_scattering": 10, "tunnelling_percent_of_conductivity": 4}, "structure": {"cell": {"a": 6.963, "b": 6.986, "c": 6.887}, "sites": [["Ga", "4a", 0.1842, 0, 0], ["P", "4b", 0, 0.3198, 0.25], ["O", "8c", 0.0272, 0.1984, 0.0664], ["O", "8c", 0.1773, 0.4463, 0.2827]], "relaxed_in": "r²SCAN", "starting_structure": "a measured one from the Crystallography Open Database"}, "ground_state": {"method": "r²SCAN", "program": "dft", "energy_above_hull_meV_per_atom": 8, "magnetic_order": "none"}, "notes_on_the_results": {"notes": ["The isotopes' scattering is by Tamura's formula, with each atom's density of modes from our own sum over 27,777 wavevectors, in place of phono3py's widths.", "The four-phonon rates are our own sum of the golden rule. Beside the quartic constants, their amplitude has the cubic ones in second order, which cancel much of the quartic term where stiff bonds swing.", "Resonances, which the three-phonon rates already count, are subtracted from the four-phonon ones, and a rate that then falls below zero is set to zero.", "In a piezoelectric crystal single modes' lifetimes are sensitive to the dynamical quadrupoles, which are left out. So the listed modes have no lifetimes or shares of the heat, and only the speed is given for the carriers.", "The conductivity would be 11% higher without four-phonon scattering, and 1% lower in the relaxation-time approximation.", "Our own correction for the longest sound waves, which phono3py's mesh samples poorly, gives 11% of the conductivity.", "Tunnelling isn't calculated again for the mean values without four-phonon scattering, with one isotope of each element and in grains, but is held at 0.24 W/(m K).", "By the fitted force constants, the lowest optical mode at Γ is 64 cm⁻¹, with 83% of its kinetic energy on O (43% on O2 and 40% on O1) and 14% on Ga; and the lowest mode of the waves that double the cell, at q = (1/2, 1/2, 1/2), is 46 cm⁻¹, with 54% of its kinetic energy on O (30% on O2 and 24% on O1), 30% on Ga and 15% on P.", "A separate calculation of its harmonic spectrum, by frozen waves, found no imaginary mode at its own wavevectors.", "The remaining notes are on the crystal's structure and ground state.", "The crystal lies 8 meV per atom above another structure of this formula, a measured one (COD 1518035) in space group P3_121."]}, "run_times": {"this_property": ["Drawing of randomly displaced supercells: 1 s on 4 vCPUs (AMD EPYC).", "r²SCAN single point, 78 runs: from 11 s (36 atoms, 6 k-points) to 27 s (48 atoms, 2×2×2 k-mesh) on 4 vCPUs (AMD EPYC), summing to 22 min.", "r²SCAN single point, 44 runs (60 atoms): from 7 s (6 k-points) to 14 s (2×2×2 k-mesh) on 16 vCPUs (AMD EPYC), summing to 7.4 min.", "r²SCAN DFPT permittivity and Born charges with their ground state (12 atoms, 72 k-points, further k-points of its own for the field's response): 12 s on 16 vCPUs (AMD EPYC).", "phono3py and our own script, phonon Boltzmann transport with three-phonon scattering and randomly sampled four-phonon processes, after a fit of force constants to given forces (12 atoms, 686 three-phonon q-points): 9.8 min on 16 vCPUs (AMD EPYC).", "Together these used 6.1 vCPU-hours."]}}